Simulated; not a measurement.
{"material": "amorphous Sc₀.₇Tb₀.₃O₁.₅ on SiGe", "family": "amorphous insulators on silicon, germanium and other cubic channels", "design": {"channel": "SiGe", "host": "Sc", "guest": "Tb", "share": 0.3, "nitrogen": 0}, "what": "band alignment of amorphous Sc₀.₇Tb₀.₃O₁.₅ and SiGe(001), as the mean of 9 stacks", "method": "A stack is periodic, with two abrupt interfaces on SiGe(001), and has no native oxide, interlayer or hydrogen. No fixed charge is added. The insulator has just enough extra anions to take the electrons of the faces' cut bonds. The channel is an unstrained, ordered cell of eight atoms, and not a random alloy. The insulator was melted and quenched between the faces by the learned potential PET-MAD, with every mass set to 25 u, under restraints that keep the channel whole, its back bonds free of anions, the anions apart and the film unpolarised. Then r²SCAN relaxed it for up to about eight steps at one k-point, with the channel's inner planes held, and lined up the two sides by the potentials at their atoms. The insulator's edges are medians over 6 cells of the glass alone, which PET-MAD quenched and r²SCAN relaxed. They are from PBE0 with 1/ε∞ of exact exchange, in one snapshot of PET-MAD's zero-point and 300 K vibrations. The channel's edges are HSE06's at r²SCAN's lattice, with the valence edge raised as spin–orbit coupling raises r²SCAN's. The code is our DFT code, but for the channel's lattice and spin–orbit shift and the glass's ε∞, which are VASP's. VASP is version 6.6.1, in our patched build r9 for the channel, and our patched build r10 for the permittivity. Stacks and cells of the glass are tested by their structures, with limits of our own, and those that fail are left out of the means. A stack fails if no chain of bonds leads through its insulator, if it holds a molecule of N₂, or if it partly crystallised. A cell of the glass fails for either of the last two reasons, and also counts as partly crystallised if neighbouring cations' bond-order vectors q₆ overlap by over 0.5 on average. One with a bond between two anions is also run in r²SCAN on 2×2×2 k-points, and fails unless it has a gap of at least 0.5 eV there. Any that fail several tests are counted under only one. The method's own check against measurements was made without these tests. In 1 of the 6 cells of the glass that count, the conduction edge passes over a different number of empty levels in the snapshot than at rest, so its shift with the vibrations is partly a change of level. PET-MAD gives forces in two ways, as the gradient of its energy and by a quicker direct prediction, which needn't agree with it. The glass alone was quenched with the gradient. The stacks, and the glasses in the method's own check against measurements, were quenched with the direct forces. On average, the middles of the stacks' films are 94% as dense as the glass. In 1 of the 9 stacks that count, the potential bends inside the channel as if that had lost electrons to the film. The optical permittivity is from r²SCAN in VASP.", "check_against_measurements": {"summary": "This method failed its check, against internal photoemission from one group on 12 channels and photoemission from seven groups on silicon. Between channels, a change in the insulator's conduction edge over the channel's valence edge was 0.68 eV off (root mean square), where 0.5 was allowed and predicting no change gives 0.70. A change of insulator was 0.69 eV off for electrons, against 0.64, and 0.87 for holes, against 0.92. Without silica, both were about twice as far off as predicting no change. Against internal photoemission, the conduction edges of insulators other than silica lay 0.5 eV too low on silicon, on average, and 0.5 eV too high on germanium. Barriers for holes were 0.7 eV too high on average, and Al₂O₃'s and HfO₂'s on silicon 0.9 to 2.3 eV too high. Nine of the alloy channels weren't compared, SiGe among them. The channel's gap, which the barrier for electrons subtracts, is unchecked, as are the density, the permittivity and the bonds.", "properties": {}}, "known_limit": "Where our DFT code holds a lanthanide's 4f shell in the core, it uses pslibrary's PAW files with an added f projector. That projector was set by agreement with VASP, so a repeat in VASP isn't wholly independent.", "caveats": ["The potential feels no long-range field, and it sets where the ions near the interface end up, and so the interface's dipole. Melting eight pairs again in r²SCAN moved their mean barriers by up to 0.7 eV, and the standard errors leave that out.", "A stack has a gap if r²SCAN gives it over 0.3 eV at its one k-point. The others are averaged in, and the mean is unsound if they are the majority.", "The learned potential treated Tb as Y. DFT has Tb with its 4f shell in the core, so the edges leave out any 4f levels.", "By our own rule, a cell is partly crystallised if its cations' strongest Bragg peak is over half a perfect crystal's. Glassy ones have 0.15 to 0.4 of it, and some lie between.", "The hybrid's gaps of these glasses can miss those of real films by about 2 eV either way. Silica's is 9.9 eV against a measured 8.9 (Afanas'ev and Stesmans, 2000)."], "percent_of_stacks_with_a_gap": 77.778, "channel_gap_ev": 0.881, "values": {"electron_barrier_ev": 2.23, "hole_barrier_ev": 2.76, "insulator_gap_ev": 5.87, "density_g_cm3": 5.098, "optical_permittivity": 4.045}, "standard_errors_of_sampling": {"electron_barrier_ev": 0.165, "hole_barrier_ev": 0.137, "insulator_gap_ev": 0.12, "density_g_cm3": 0.025, "optical_permittivity": 0.01}, "standard_deviation_between_stacks_ev": 0.397, "with_the_glass_edges_from": {"r2scan": {"electron_barrier_ev": 1.588, "hole_barrier_ev": 1.872}, "hse06": {"electron_barrier_ev": 2.07, "hole_barrier_ev": 2.535}, "dielectric_dependent_pbe0_at_rest": {"electron_barrier_ev": 2.419, "hole_barrier_ev": 2.913}}, "tests_of_the_structures": {"stacks": {"calculated": 10, "passed": 9, "partly_crystallised": 1}, "cells_of_the_glass": {"calculated": 6, "passed": 6}}, "definitions": "The barrier for holes is the channel's valence edge less the insulator's, and that for electrons is the insulator's conduction edge less the channel's. By our own rule, the glass's valence edge passes over one filled level for every 20 anions, which in oxides usually puts it 0.2 to 0.7 eV under the highest, and with nitrogen can put it further. Its conduction edge passes over up to as many empty levels that are spread over fewer than ten atoms.", "run_times": ["r²SCAN and HSE06 on the channel's crystal in our DFT code (8 atoms): 40 s on 16 vCPUs (AMD EPYC).", "melt and quench of the insulator on the channel with PET-MAD, 10 runs (229 atoms): 654 to 1,283 s each on 16 vCPUs (AMD EPYC, Intel Xeon).", "r²SCAN relaxation of the stack in our DFT code, 10 runs (229 atoms): 220 to 817 s each on 16 vCPUs (AMD EPYC, Intel Xeon).", "melt, quench and vibrations of the glass with PET-MAD, on its energy's gradient, 6 runs (100 atoms): 3,199 to 3,468 s each on 4 vCPUs (AMD EPYC).", "r²SCAN relaxation of the glass in our DFT code, 6 runs (100 atoms): 87 to 298 s each on 16 vCPUs (AMD EPYC).", "levels of the glass in our DFT code, once with HSE06 and twice with dielectric-dependent PBE0, 6 runs (100 atoms): 228 to 410 s each on 16 vCPUs (AMD EPYC, Intel Xeon)."]}